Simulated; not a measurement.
{"formula": "FeSbS", "space_group": "P2_1/c", "property": "point defect", "of": {"defect": "As on S's site"}, "method": {"name": "r²SCAN supercell at one k-point, searched from several starting structures in PBEsol, corrected for its size, and set against HSE06's band edges", "program": "VASP 6.6.1, with our DFT code for the band edges and the permittivity, and pydefect 0.10.1 for the correction", "known_error": "Twenty-four acceptors' levels were 0.26 eV from measured ones on average, and mostly too deep; formation energies were 0.5 eV off for Schottky and Frenkel pairs, nearly all in halides, and a like calculation of neutral oxygen vacancies was 0.8 eV off."}, "notes": ["Charges from +1 to −1 were calculated, in a supercell of 72 atoms whose images lie 11.2 Å apart. There, at one mean-value k-point, away from Γ, VASP relaxed eight defect structures with PBEsol, and then, with r²SCAN, the best at each charge that the defect held. A relaxation stops, often at its first step in the second functional, once it is predicted to gain under 4 meV more in the first or 8 meV in the second, and that gain is counted. One that runs out of steps may have up to 50 meV left. The size correction (after Kumagai and Oba) uses a static permittivity of 33 to 35 by axis.", "Only the nearest neighbours are listed, so longer bonds may be left out. HSE06 may make the gap of a non-magnetic compound of Fe far too wide, as it does pyrite's by over 1 eV, so levels may lie nearer one edge or both than is given. The edges' error also passes into the formation energies of charged states, and of those with a shallow or localised carrier."], "caution": "Some of these results are doubtful; see the notes after them.", "values": {"host_band_gap_eV": 1.31, "stable_charges": [0, -1], "transition_levels": [{"charges": "0/-1", "above_valence_band_eV": 0.6, "below_conduction_band_eV": 0.71}], "formation_energy_with_fermi_level_at_valence_band_top_eV": {"0": -0.01, "-1": 0.59}, "formation_energy_with_fermi_level_in_mid_gap_eV": -0.07, "growth_for_these_energies": {"favours_the_defect": "most", "chemical_potentials_from_elements_at_0_K_eV": {"As": -0.19, "S": -1.08}, "in_equilibrium_with": ["the phases into which the crystal would decompose, in its place", "solid FeS from the Materials Project", "solid FeAs from the Materials Project"]}, "unpaired_electrons": {"0": 1, "-1": 0}, "capture_of_a_carrier": {"charge_before": 0, "captures": "electron", "zero_phonon_line_eV": 0.71, "relaxation_energy_eV": 0.19, "mean_phonon_energy_meV": 36, "huang_rhys_factor": 5.3, "classical_barrier_to_nonradiative_capture_eV": 0.36, "emission_peak_if_radiative_eV": 0.52, "emission_width_at_300_K_eV": 0.25}}, "structure": {"cell": {"a": 6.018, "b": 5.908, "c": 5.996, "beta": 112.19}, "sites": [["Fe", "4e", 0.1986, 0.0169, 0.1972], ["Sb", "4e", 0.3527, 0.6319, 0.1305], ["S", "4e", 0.1415, 0.137, 0.8288]], "relaxed_in": "r²SCAN", "starting_structure": "a measured one from the Crystallography Open Database"}, "ground_state": {"method": "r²SCAN", "program": "our DFT code", "energy_above_hull_meV_per_atom": 114, "magnetic_order": "none"}, "notes_on_the_results": {"notes": ["Aligned by the mean electrostatic potential, HSE06's valence-band top lies 0.38 eV below r²SCAN's, and its conduction-band bottom 0.11 eV above r²SCAN's, whose gap is 0.83 eV with the supercell's settings. These values leave out spin–orbit coupling, which hardly changes the ground state's gap. Unless it is said below, a deep level stays put while those edges move, so its depth changes by that edge's shift.", "At a charge of −1, it has 3 Fe at 2.32 Å and 1 Sb at 2.62 Å, where S had 3 Fe at 2.19 to 2.26 Å and 1 Sb at 2.59 Å. At a charge of 0, with one unpaired electron and 45% of the atoms' spin on one Fe, it has 3 Fe at 2.29 to 2.35 Å and 1 Sb at 2.61 Å, where S had 3 Fe at 2.19 to 2.26 Å and 1 Sb at 2.59 Å.", "These energies put the crystal 114 meV per atom above its competing phases of other formulas, so it is taken as level with them, which narrows the chemical potentials' range or fixes them.", "At a charge of 0 the defect can capture an electron from the conduction-band bottom, which frees 0.71 eV. The atoms then move, by 1.3 amu^½ Å in mass-weighted distance, and give 0.19 eV to phonons, so the emission peaks at 0.52 eV. Of that relaxation, 0.02 eV is the correction for the cell's size, mostly for the ions' polarisation beyond it. The motion and its forces are only those within the cell. By the forces that set off that motion, the phonons' mean energy is 36 meV, and so the Huang–Rhys factor is 5.3. That makes the band 0.19 eV wide at half its height in the cold, and 0.25 eV at 300 K. The two states' parabolas cross 0.36 eV up, which is the classical barrier to capture without light. Any error in HSE06's gap passes into these energies. Stiff modes rule the phonons' mean energy, so the Huang–Rhys factor is a lower bound. In our tests in GaN, this method's emission peaks were 0.15 to 0.9 eV too low.", "With the Fermi level less than 0.73 eV below the conduction-band bottom its energy is below zero, so it would form until it had pushed the Fermi level back. No growth is in equilibrium with so unstable a crystal. Its own atoms' chemical potentials are on average 0.11 eV higher than those that are used, and one element's may be many times that, which would shift the formation energies, but not the levels. When neutral it costs about nothing, so it mixes freely with the host.", "The remaining notes are on the crystal's structure and ground state.", "Without spin–orbit coupling, a narrow gap in r²SCAN of a compound of Sb, Te, Hg or Tl can be too wide as well as too narrow."]}, "run_times": {"this_property": ["Our DFT code, r²SCAN single point (12 atoms, 48 k-points): 9 s on 4 vCPUs (AMD EPYC).", "Our DFT code, HSE06 single point with band energies (12 atoms, 80 k-points, bands at 4 k-points): 2.6 min on 16 vCPUs (AMD EPYC).", "Our DFT code, HSE06 single point (12 atoms, 80 k-points): 82 s on 16 vCPUs (AMD EPYC).", "Our DFT code, r²SCAN single point with band energies (12 atoms, 96 k-points, bands at 4 k-points): 12 s on 4 vCPUs (AMD EPYC).", "Our DFT code, r²SCAN DFPT Γ-point phonons, permittivity and Born charges with their ground state (12 atoms, 120 k-points, further k-points of its own for the field's response): 58 s on 16 vCPUs (AMD EPYC).", "pydefect, finite-size charge corrections, 9 runs: 2 to 4 s each on 4 vCPUs (AMD EPYC), summing to 30 s.", "Its runs, timed or not, include those on the perfect crystal, and any on an element, but not those behind its hull of competing phases."]}}